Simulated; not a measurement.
{"formula": "Sc6P2N", "space_group": "P2_1/c", "property": "plasma frequency and Fermi velocity", "method": {"name": "r²SCAN", "program": "The DFT code and BoltzTraP2 26.3.1", "known_error": "In our tests on 28 metals, its plasma frequencies missed the measured ones by 13% in the median and were mostly too high, most of all in the magnets Fe and FeSn, at 1.7 and 2.6 times the measured."}, "notes": ["BoltzTraP2 interpolated the bands from 1328 irreducible k-points. The sums over the Fermi surface are at 300 K, without spin–orbit coupling. The plasma frequency is Drude's, unscreened. All electrons are taken to have one mean free path λ, which isn't calculated. Correlations that make electrons heavier are left out."], "structure": {"cell": {"a": 5.765, "b": 6.746, "c": 10.011, "beta": 122.93}, "sites": [["Sc", "4e", 0.1191, 0.0302, 0.2504], ["Sc", "4e", 0.1955, 0.6949, 0.053], ["Sc", "4e", 0.3738, 0.1656, 0.0518], ["P", "4e", 0.3137, 0.1173, 0.7517], ["N", "2a", 0, 0, 0]], "relaxed_in": "r²SCAN", "starting_structure": "a calculated one from the Alexandria database"}, "values": {"plasma_frequency_eV": 1.55, "rms_fermi_velocity_1e5_m_per_s": 1.6, "resistivity_times_mean_free_path_1e-16_ohm_m2": 35.3, "lowest_plasma_frequency_eV": 1.26, "highest_plasma_frequency_eV": 1.89, "resistivity_times_mean_free_path_along_best_axis_1e-16_ohm_m2": 25.6, "resistivity_times_mean_free_path_along_worst_axis_1e-16_ohm_m2": 49.3}, "ground_state": {"method": "r²SCAN", "program": "dft", "energy_above_hull_meV_per_atom": 29, "magnetic_order": "none"}, "notes_on_the_results": {"notes": ["The plasma frequency is 1.89 eV along b, 1.42 at 8° from [10−1] and 1.26 at 26° from [101], with a root mean square of 1.55. On their own k-mesh, these sums have 0.64 states per eV and atom at the Fermi level.", "The resistivity times λ is 25.6 × 10⁻¹⁶ Ω m² along b, 39.2 at 10° from [10−1] and 49.3 at 25° from [101], with a harmonic mean of 35.3."]}, "run_times": {"this_property": ["r²SCAN single point with band energies, 7 runs (18 atoms, 140 k-points): from 19 s (bands at 74 k-points) to 85 s (bands at 1,328 k-points) on 16 vCPUs (AMD EPYC), summing to 4.7 min.", "BoltzTraP2, band interpolation and Boltzmann transport, 4 runs (18 atoms, 10 bands): from 4 s (74 irreducible k-points) to 10 s (1,328 irreducible k-points) on 4 vCPUs (AMD EPYC), summing to 22 s.", "Together these used 77 vCPU-minutes."]}}